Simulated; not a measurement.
{"formula": "Na2Ta4O11", "space_group": "R-3c", "property": "the gap in a hybrid made for molecules, with unscreened exchange at long range", "method": {"name": "a long-range corrected hybrid, starting from the crystal as relaxed in r²SCAN", "program": "dft", "settings": {"hybrid": "LC-wPBE"}, "run_in": "LC-ωPBE", "as_run": ["The DFT code calculated the crystal as relaxed in r²SCAN, with no atom moved, in LC-ωPBE, which has no exact exchange at short range and 100% at long range, on PBE."], "in_general": "CAM-B3LYP (Yanai et al., 2004) and LC-ωPBE (Vydrov and Scuseria, 2006) lack a crystal's screening. Spin–orbit coupling and zero-point motion are left out. Allowing for those, in our tests CAM-B3LYP's gaps were 1 to 3 eV too wide in semiconductors and main-group oxides, and LC-ωPBE's 4 to 5, reaching 5 and 7 with partly filled d shells. CAM-B3LYP was within about 1 eV in alkali halides and alkaline-earth fluorides. The DFT code gives the levels and the moments. Our own scripts find the band edges, taking levels between the k-mesh's points from a like hybrid of shorter range."}, "notes": ["The DFT code calculated the crystal as relaxed in r²SCAN, with no atom moved, in LC-ωPBE, which has no exact exchange at short range and 100% at long range, on PBE."], "structure": {"cell": {"a": 6.212, "c": 36.685}, "sites": [["Na", "12c", 0, 0, 0.1655], ["Ta", "6b", 0, 0, 0], ["Ta", "18e", 0.3633, 0, 0.25], ["O", "12c", 0, 0, 0.0939], ["O", "18e", 0.752, 0, 0.25], ["O", "36f", 0.0319, 0.2775, 0.5307]], "relaxed_in": "r²SCAN", "starting_structure": "a measured one from the Crystallography Open Database"}, "values": {"band_gap_by_LC-ωPBE_in_eV": 10.51}, "notes_on_the_results": {"notes": ["Band gap (LC-ωPBE): 10.51 eV, indirect, from Γ to the zone-boundary point k = (0, 0.5, 1). The least direct gap is 10.68 eV, at the zone-boundary point k = (0, 0.5, 1). r²SCAN's own gap is 4.01 eV, and its least direct gap is 4.12 eV. Here k is in the reciprocal axes of the conventional cell."]}, "run_times": {"this_calculation": ["LC-ωPBE single point (34 atoms, 16 k-points): 53 s on 16 vCPUs (Intel Xeon).", "The DFT code, double-range-separated hybrid single point with band energies (34 atoms, 16 k-points, bands at 2 k-points): 55 s on 16 vCPUs (AMD EPYC).", "Together these used 29 vCPU-minutes."]}}